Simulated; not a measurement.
{"formula": "La2Ni16Ga", "space_group": "R3m", "property": "Bader charges", "method": {"name": "r²SCAN, with Bader's analysis of the density", "program": "our DFT code", "known_error": "In our tests on over 100 crystals, our DFT code's and VASP's mean charges of an element differed by 0.01 e in the median, and by about 0.3 e at most, in perchlorates, where our DFT code's match a calculation with all the electrons."}, "notes": ["Sites are numbered by element in the order of the structure's list, and are given only where an element's atoms differ by 0.05 e or more.", "A Bader charge is not an oxidation state: in a salt it's usually smaller, and in an alloy it also counts how the atoms share the space.", "Our own script averages the atoms' charges, and gives any maximum of the density on a bond between two like atoms of a non-metal or metalloid to those atoms.", "Electrons between the atoms, as in an electride, count as an atom's unless the density has a maximum there.", "The remaining notes are on the crystal's structure and ground state.", "r²SCAN can give a metal moments that are too large, or that the real one lacks, and can choose the wrong order."], "values": {"mean_charges_e": {"La": 1.48, "Ni": -0.21, "Ga": 0.4}, "charges_of_unlike_sites_e": {"Ni1": -0.1, "Ni2": -0.26, "Ni3": -0.22, "Ni4": -0.25, "Ni5": -0.18}, "mean_basin_volumes_Å3": {"La": 18.9, "Ni": 12.2, "Ga": 11.9}}, "structure": {"cell": {"a": 8.357, "c": 12.141}, "sites": [["La", "3a", 0, 0, 0], ["La", "3a", 0, 0, 0.3107], ["Ni", "3a", 0, 0, 0.5529], ["Ni", "9b", 0.1635, 0.8365, 0.8285], ["Ni", "9b", 0.1672, 0.8328, 0.485], ["Ni", "9b", 0.1694, 0.8306, 0.1412], ["Ni", "18c", -0.0002, 0.2893, 0.6506], ["Ga", "3a", 0, 0, 0.7444]], "relaxed_in": "r²SCAN", "starting_structure": "a calculated one from the Alexandria database"}, "ground_state": {"method": "r²SCAN", "program": "our DFT code", "energy_above_hull_meV_per_atom": 36, "magnetic_order": "ferromagnetic"}, "run_times": {"this_property": ["Our DFT code, r²SCAN single point with Bader charges (19 atoms, 400 k-points, spin-polarised): 3.5 min on 16 vCPUs (Intel Xeon)."]}}